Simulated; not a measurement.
{"material": "Pd₃Pb on ZnO(0001)", "family": "contacts to zinc oxide and gallium oxide", "design": {"semiconductor": "ZnO", "face": "(0001)", "contact": "Pd3Pb"}, "name": "Pd₃Pb on ZnO(0001)", "semiconductor": "ZnO", "semiconductor_face": "(0001)", "contact": "Pd3Pb", "contact_structure": "relaxed from COD 1538795", "contact_space_group": "Pm-3m", "spin": "none, so any magnetic order is left out", "terminating_element": null, "segregated_element": null, "method": "Periodic cells of alternating semiconductor and contact, each with two interfaces and its own orientation of the contact, which takes the strain. The learned potential PET-MAD chose each cell's endings and arrangement. Our DFT code then relaxed all but the semiconductor's middle in r²SCAN (PAW, 480 eV). A barrier joins r²SCAN's Fermi level to the bulk's HSE06 band edges through the electrostatic potential in that middle, with spin–orbit coupling in the valence edge. It is the named face's, and the interface energy is the mean of that face's and the opposite one's. The interface energy is against the bulk semiconductor and the strained contact, whose strain energy is the learned potential's, at the chemical potentials given, which are in the middle of any range that is left free, and against the pure element for any added atoms. That with no reservoir has each cell at the potentials that favour it least, of those that the two crystals allow. A relaxation has settled once its forces are under 0.12 eV/Å and the next step promises under 0.03 eV, or once they are under 0.35 eV/Å and two steps have gained under 0.03 eV.", "check_against_measurements": {"summary": "This method failed its comparison with measurements on such contacts. Against published electron barriers of 28 contacts on ZnO and β-Ga₂O₃, it was 0.57 eV off (root mean square), and 0.28 eV too low on average. The difference between two contacts was 0.75 eV off, which is worse than the 0.25 eV of predicting none, as it makes barriers vary with the metal far more than measured ones do. Compounds and interface energies are unchecked. That comparison came before the search was made to favour stoichiometric faces, and a rerun of most of its cases was still worse than predicting none. The calculated gaps of ZnO and β-Ga₂O₃ are only 2.50 and 4.19 eV, against a measured 3.35 (as quoted in Allen's thesis, University of Canterbury, 2008) and 4.88 (as quoted by Mock et al., Physical Review B 96, 245205, 2017), so hole barriers are probably too low. So these values are this method's, and aren't known to be a real contact's.", "properties": {}}, "notes": ["on this polar face the barrier is rough, as the potential's slope in the semiconductor's middle is followed in a straight line to the face", "every interface is clean and at 0 K; the search lets the outer 3 to 4 Å of each crystal mix, which for a reactive metal can take up most or all of the contact, as that may be only 11 Å thick", "the search is short and can miss the lowest arrangement, and the barriers have no image lowering or band bending", "the k-mesh is shifted to leave out the zone's centre, so states at a band's very edge aren't sampled; a negative barrier means that the Fermi level lies in the band, and its size is rough", "VASP supplied the band edges' small steps from the k-mesh to the true extrema, and the spin–orbit shift", "in choosing the cells, any more or less O than a stoichiometric face has was priced at whichever end of the semiconductor's range of chemical potentials favours it least", "the search could add or remove outer atoms, so the element that meets the contact needn't be the one that usually ends this face"], "caution": "Some of these results are doubtful; see the notes after them.", "electron_barrier_eV": 0.05, "hole_barrier_eV": 2.45, "hse06_band_gap_eV": 2.5, "interface_energy_J_per_m2": 1.09, "interface_energy_with_no_reservoir_J_per_m2": 1.26, "values_are": "means over the cells", "cells_without_a_result": 0, "barrier_standard_error_eV": 0.19, "barrier_standard_error_is": "from the 0.27 eV by which such a contact's cells usually scatter", "chemical_potentials_against_the_elements_eV": {"Zn": -1.64, "O": -1.64, "Pd": -0.22, "Pb": -0.65}, "cells": [{"contact_face": "(111)", "contact_strains_percent": [-2.6, -2.6], "area_angstrom2": 27.3, "formula": "O27Pb6Pd17Zn27", "electron_barrier_eV": 0.08, "hole_barrier_eV": 2.42, "interface_energy_J_per_m2": 1.12, "rough_electron_barrier_at_the_opposite_face_eV": 1.04, "k_mesh": [6, 6, 1], "largest_force_eV_per_angstrom": 0.099, "relaxation_settled": true, "thickest_mixed_layer_angstrom": 0.0, "contact_atoms": 23, "contact_atoms_over_3.6_angstrom_from_the_semiconductors": 16, "structure_from_the_learned_potential": {"lattice_angstrom": [[0.0, 5.61, 0.0], [-4.858, -2.805, 0.0], [1.729, -0.017, 38.114]], "species": ["Pd", "Pd", "Pb", "Pd", "Pd", "Pd", "Pb", "O", "O", "O", "Zn", "Zn", "Zn", "O", "O", "O", "Zn", "Zn", "Zn", "O", "O", "O", "Zn", "Zn", "Zn", "O", "O", "O", "Zn", "Zn", "Zn", "O", "O", "O", "Zn", "Zn", "Zn", "O", "O", "O", "Zn", "Zn", "Zn", "O", "O", "O", "Zn", "Zn", "Zn", "O", "O", "O", "Zn", "Zn", "Zn", "Zn", "O", "O", "O", "Zn", "Zn", "Pb", "Pd", "Pd", "Pd", "Pb", "Pd", "Pd", "Pd", "Pb", "Pd", "Pd", "Pd", "Pb", "Pd", "Pd", "Pd"], "cartesian_positions_angstrom": [[-2.51, 0.449, -15.373], [-0.089, 1.841, -15.259], [-0.129, 4.604, -15.157], [-2.564, 3.248, -15.209], [-3.693, 0.124, -12.928], [-4.26, 3.018, -12.872], [-1.613, 2.017, -12.844], [-3.253, 0.022, -10.762], [-4.845, -2.784, -10.75], [-1.616, 2.771, -10.655], [-1.621, -0.921, -10.211], [-3.285, 1.858, -10.07], [-4.807, -0.942, -10.065], [-1.619, 4.681, -8.194], [-3.245, 1.868, -8.105], [-4.848, -0.936, -8.103], [-1.619, 2.824, -7.526], [-3.217, -0.009, -7.499], [-0.02, 5.6, -7.501], [-3.234, -0.0, -5.525], [-0.004, -0.0, -5.527], [-1.619, 2.81, -5.542], [-0.003, 1.872, -4.911], [-1.619, 4.671, -4.9], [-3.236, 1.873, -4.911], [0.0, 1.87, -2.929], [-1.619, 4.675, -2.929], [-3.239, 1.87, -2.929], [-3.239, 0.0, -2.296], [0.0, 0.0, -2.296], [-1.619, 2.805, -2.296], [-3.239, 0.0, -0.316], [0.0, 0.0, -0.316], [-1.619, 2.805, -0.316], [0.0, 1.87, 0.316], [-1.619, 4.675, 0.316], [-3.239, 1.87, 0.316], [0.0, 1.87, 2.296], [-1.619, 4.675, 2.296], [-3.239, 1.87, 2.296], [-3.239, 0.0, 2.929], [0.0, 0.0, 2.929], [-1.619, 2.805, 2.929], [-3.227, -0.007, 4.914], [-0.013, -0.007, 4.914], [-1.62, 2.819, 4.914], [-0.001, 1.869, 5.49], [-1.62, 4.674, 5.576], [-3.24, 1.869, 5.489], [-3.24, 1.869, 7.472], [-4.859, -0.936, 7.473], [-1.62, -0.936, 7.595], [-1.622, 2.744, 8.114], [-3.292, 0.028, 8.115], [-4.808, -2.777, 8.115], [-1.621, 4.672, 10.269], [-1.62, 2.753, 10.11], [-3.283, 0.022, 10.11], [-4.817, 2.828, 10.111], [-4.861, -0.939, 10.939], [-3.24, 1.866, 10.971], [-1.618, 4.663, 13.202], [-4.069, 0.458, 13.162], [-1.605, 1.839, 13.164], [-4.037, 3.284, 13.166], [-3.239, 1.858, 15.572], [-0.813, 3.26, 15.613], [-0.808, 0.452, 15.619], [-3.236, -0.942, 15.616], [-4.857, -0.948, 18.044], [-2.43, 3.257, 18.008], [-2.435, 0.456, 18.03], [-4.855, 1.854, 18.028], [-1.614, 4.664, 20.424], [-4.046, 0.474, 20.489], [-4.026, 3.27, 20.429], [-1.621, 1.871, 20.432]]}, "structure_relaxed_in_r2scan": {"lattice_angstrom": [[0.0, 5.61, 0.0], [-4.858, -2.805, 0.0], [1.722, -0.006, 38.093]], "species": ["Pd", "Pd", "Pb", "Pd", "Pd", "Pd", "Pb", "O", "O", "O", "Zn", "Zn", "Zn", "O", "O", "O", "Zn", "Zn", "Zn", "O", "O", "O", "Zn", "Zn", "Zn", "O", "O", "O", "Zn", "Zn", "Zn", "O", "O", "O", "Zn", "Zn", "Zn", "O", "O", "O", "Zn", "Zn", "Zn", "O", "O", "O", "Zn", "Zn", "Zn", "O", "O", "O", "Zn", "Zn", "Zn", "Zn", "O", "O", "O", "Zn", "Zn", "Pb", "Pd", "Pd", "Pd", "Pb", "Pd", "Pd", "Pd", "Pb", "Pd", "Pd", "Pd", "Pb", "Pd", "Pd", "Pd"], "cartesian_positions_angstrom": [[-2.494, 0.432, -15.36], [-0.079, 1.825, -15.242], [-0.124, 4.587, -15.146], [-2.552, 3.225, -15.214], [-3.724, 0.15, -12.925], [-4.257, 3.065, -12.874], [-1.632, 2.014, -12.863], [-3.254, 0.031, -10.741], [-4.844, -2.787, -10.743], [-1.616, 2.768, -10.657], [-1.623, -0.925, -10.224], [-3.279, 1.866, -10.062], [-4.814, -0.938, -10.068], [-1.621, 4.68, -8.19], [-3.247, 1.871, -8.091], [-4.849, -0.936, -8.096], [-1.618, 2.826, -7.533], [-3.217, -0.008, -7.507], [-0.023, 5.602, -7.508], [-3.234, -0.001, -5.522], [-0.005, -0.001, -5.523], [-1.619, 2.81, -5.539], [-0.003, 1.873, -4.919], [-1.62, 4.672, -4.908], [-3.236, 1.873, -4.919], [0.0, 1.87, -2.929], [-1.619, 4.675, -2.929], [-3.239, 1.87, -2.929], [-3.239, 0.0, -2.296], [0.0, 0.0, -2.296], [-1.619, 2.805, -2.296], [-3.239, 0.0, -0.316], [0.0, 0.0, -0.316], [-1.619, 2.805, -0.316], [0.0, 1.87, 0.316], [-1.619, 4.675, 0.316], [-3.239, 1.87, 0.316], [0.0, 1.87, 2.296], [-1.619, 4.675, 2.296], [-3.239, 1.87, 2.296], [-3.239, 0.0, 2.929], [0.0, 0.0, 2.929], [-1.619, 2.805, 2.929], [-3.225, -0.01, 4.906], [-0.015, -0.01, 4.906], [-1.62, 2.82, 4.906], [-0.0, 1.868, 5.497], [-1.62, 4.673, 5.586], [-3.239, 1.868, 5.497], [-3.24, 1.867, 7.465], [-4.859, -0.938, 7.465], [-1.62, -0.938, 7.586], [-1.62, 2.741, 8.134], [-3.292, 0.027, 8.134], [-4.806, -2.778, 8.134], [-1.621, 4.67, 10.316], [-1.617, 2.753, 10.109], [-3.283, 0.016, 10.11], [-4.82, 2.826, 10.11], [-4.859, -0.94, 10.957], [-3.239, 1.865, 11.009], [-1.611, 4.672, 13.276], [-4.062, 0.47, 13.164], [-1.611, 1.844, 13.164], [-4.025, 3.281, 13.165], [-3.241, 1.853, 15.603], [-0.807, 3.247, 15.615], [-0.801, 0.462, 15.634], [-3.247, -0.946, 15.618], [-4.857, -0.951, 18.07], [-2.43, 3.247, 17.999], [-2.434, 0.444, 18.022], [-4.855, 1.846, 18.021], [-1.62, 4.661, 20.414], [-4.051, 0.466, 20.484], [-4.027, 3.262, 20.427], [-1.626, 1.865, 20.429]]}}, {"contact_face": "(100)", "contact_strains_percent": [-2.6, -6.2], "area_angstrom2": 45.4, "formula": "O45Pb12Pd29Zn45", "electron_barrier_eV": 0.03, "hole_barrier_eV": 2.47, "interface_energy_J_per_m2": 1.06, "rough_electron_barrier_at_the_opposite_face_eV": 0.74, "k_mesh": [6, 4, 1], "largest_force_eV_per_angstrom": 0.115, "relaxation_settled": true, "thickest_mixed_layer_angstrom": 0.0, "contact_atoms": 41, "contact_atoms_over_3.6_angstrom_from_the_semiconductors": 30, "structure_from_the_learned_potential": {"lattice_angstrom": [[0.0, 5.61, 0.0], [-8.097, -2.805, 0.0], [3.808, 1.611, 39.195]], "species": ["Pd", "Pd", "Pd", "Pd", "Pd", "Pd", "Pb", "Pd", "Pd", "Pb", "Pb", "O", "O", "O", "O", "O", "Zn", "Zn", "Zn", "Zn", "Zn", "O", "O", "O", "O", "O", "Zn", "Zn", "Zn", "Zn", "Zn", "O", "O", "O", "O", "O", "Zn", "Zn", "Zn", "Zn", "Zn", "O", "O", "O", "O", "O", "Zn", "Zn", "Zn", "Zn", "Zn", "O", "O", "O", "O", "O", "Zn", "Zn", "Zn", "Zn", "Zn", "O", "O", "O", "O", "O", "Zn", "Zn", "Zn", "Zn", "Zn", "O", "O", "O", "O", "O", "Zn", "Zn", "Zn", "Zn", "Zn", "O", "O", "O", "O", "O", "Zn", "Zn", "Zn", "Zn", "Zn", "O", "O", "Zn", "Zn", "O", "O", "O", "Zn", "Zn", "Zn", "Pb", "Pb", "Pb", "Pd", "Pd", "Pd", "Pd", "Pd", "Pd", "Pd", "Pd", "Pd", "Pd", "Pb", "Pd", "Pb", "Pd", "Pb", "Pd", "Pd", "Pd", "Pd", "Pd", "Pd", "Pd", "Pb", "Pd", "Pb", "Pd", "Pb"], "cartesian_positions_angstrom": [[-0.81, 4.25, -15.186], [-0.807, 1.446, -15.186], [-3.506, 1.446, -15.115], [-6.209, 1.449, -15.116], [-6.209, -1.364, -15.109], [-3.506, 4.245, -15.11], [-4.856, 2.838, -13.035], [-2.027, 2.845, -13.029], [-7.686, 2.845, -13.029], [-7.322, 0.049, -12.982], [-2.39, 0.048, -12.979], [-1.625, 2.796, -10.776], [-8.089, 2.796, -10.774], [-3.211, 0.001, -10.757], [-6.503, 0.001, -10.755], [-4.858, 2.808, -10.691], [-4.858, -0.896, -10.146], [-1.582, 4.634, -10.105], [-0.035, 1.83, -10.106], [-3.215, 1.87, -10.109], [-6.5, 1.87, -10.108], [-4.857, -0.924, -8.169], [-1.615, 4.672, -8.137], [-0.002, 1.867, -8.137], [-3.236, 1.87, -8.137], [-6.478, 1.87, -8.136], [-4.857, 2.815, -7.524], [-6.476, -0.002, -7.513], [-3.24, -0.002, -7.513], [-8.096, 2.803, -7.497], [-1.62, 2.802, -7.497], [-6.476, 0.0, -5.54], [-3.24, 0.0, -5.54], [-4.858, 2.808, -5.547], [0.0, 0.001, -5.528], [-1.62, 2.805, -5.528], [0.002, 1.871, -4.903], [-4.858, -0.936, -4.905], [-6.474, 1.869, -4.907], [-1.622, 4.676, -4.903], [-3.243, 1.869, -4.906], [0.0, 1.87, -2.929], [-4.858, -0.935, -2.929], [-6.478, 1.87, -2.929], [-1.619, 4.675, -2.929], [-3.239, 1.87, -2.929], [-6.478, 0.0, -2.296], [-3.239, 0.0, -2.296], [-4.858, 2.805, -2.296], [0.0, 0.0, -2.296], [-1.619, 2.805, -2.296], [-6.478, 0.0, -0.316], [-3.239, 0.0, -0.316], [-4.858, 2.805, -0.316], [0.0, 0.0, -0.316], [-1.619, 2.805, -0.316], [0.0, 1.87, 0.316], [-4.858, -0.935, 0.316], [-6.478, 1.87, 0.316], [-1.619, 4.675, 0.316], [-3.239, 1.87, 0.316], [0.0, 1.87, 2.296], [-4.858, -0.935, 2.296], [-6.478, 1.87, 2.296], [-1.619, 4.675, 2.296], [-3.239, 1.87, 2.296], [-6.478, 0.0, 2.929], [-3.239, 0.0, 2.929], [-4.858, 2.805, 2.929], [0.0, 0.0, 2.929], [-1.619, 2.805, 2.929], [-6.48, 0.007, 4.908], [-3.243, 0.006, 4.923], [-4.867, 2.809, 4.916], [0.005, 0.005, 4.915], [-1.618, 2.811, 4.923], [0.008, 1.871, 5.52], [-4.872, -0.932, 5.517], [-6.481, 1.866, 5.533], [-1.615, 4.686, 5.513], [-3.246, 1.882, 5.515], [-8.077, -0.934, 7.514], [-4.885, -0.93, 7.51], [-6.484, 1.851, 7.526], [-1.611, 4.703, 7.515], [-3.25, 1.9, 7.523], [-3.263, 0.009, 8.041], [-1.597, 2.817, 8.049], [-4.892, 2.819, 8.121], [-8.076, -2.793, 8.134], [-6.482, -0.0, 8.192], [-3.271, 0.042, 10.049], [-1.596, 2.846, 10.058], [-3.224, 1.926, 10.544], [-1.658, 4.726, 10.586], [-4.895, 2.816, 10.122], [-8.081, 2.808, 10.134], [-6.484, -0.033, 10.185], [-4.816, -0.936, 10.83], [-0.051, 1.863, 10.842], [-6.482, 1.841, 10.874], [-3.748, 1.636, 13.338], [-1.027, 4.445, 13.348], [-6.439, -1.151, 13.326], [-3.754, -1.162, 13.324], [-1.022, 1.648, 13.351], [-6.439, 1.67, 13.469], [-2.396, 3.052, 15.477], [-2.394, 0.246, 15.477], [-5.086, 0.243, 15.507], [-7.797, 0.245, 15.515], [-5.086, 3.064, 15.518], [-7.798, -2.546, 15.524], [-1.054, 1.655, 17.653], [-1.044, 4.458, 17.632], [-6.444, 1.652, 17.656], [-6.442, -1.151, 17.64], [-3.733, -1.15, 17.652], [-3.744, 1.653, 17.626], [-2.395, 0.254, 19.784], [-7.797, -2.552, 19.782], [-7.797, 0.248, 19.784], [-5.095, 0.251, 19.773], [-5.095, 3.056, 19.773], [-2.395, 3.054, 19.784], [-1.047, 1.652, 21.96], [-1.047, 4.458, 21.912], [-6.453, 1.654, 21.91], [-6.442, -1.152, 21.91], [-3.738, -1.15, 21.91], [-3.748, 1.653, 21.909]]}, "structure_relaxed_in_r2scan": {"lattice_angstrom": [[0.0, 5.61, 0.0], [-8.097, -2.805, 0.0], [3.812, 1.609, 39.188]], "species": ["Pd", "Pd", "Pd", "Pd", "Pd", "Pd", "Pb", "Pd", "Pd", "Pb", "Pb", "O", "O", "O", "O", "O", "Zn", "Zn", "Zn", "Zn", "Zn", "O", "O", "O", "O", "O", "Zn", "Zn", "Zn", "Zn", "Zn", "O", "O", "O", "O", "O", "Zn", "Zn", "Zn", "Zn", "Zn", "O", "O", "O", "O", "O", "Zn", "Zn", "Zn", "Zn", "Zn", "O", "O", "O", "O", "O", "Zn", "Zn", "Zn", "Zn", "Zn", "O", "O", "O", "O", "O", "Zn", "Zn", "Zn", "Zn", "Zn", "O", "O", "O", "O", "O", "Zn", "Zn", "Zn", "Zn", "Zn", "O", "O", "O", "O", "O", "Zn", "Zn", "Zn", "Zn", "Zn", "O", "O", "Zn", "Zn", "O", "O", "O", "Zn", "Zn", "Zn", "Pb", "Pb", "Pb", "Pd", "Pd", "Pd", "Pd", "Pd", "Pd", "Pd", "Pd", "Pd", "Pd", "Pb", "Pd", "Pb", "Pd", "Pb", "Pd", "Pd", "Pd", "Pd", "Pd", "Pd", "Pd", "Pb", "Pd", "Pb", "Pd", "Pb"], "cartesian_positions_angstrom": [[-0.81, 4.25, -15.142], [-0.808, 1.446, -15.138], [-3.505, 1.458, -15.089], [-6.208, 1.446, -15.086], [-6.208, -1.369, -15.086], [-3.505, 4.251, -15.085], [-4.857, 2.847, -13.062], [-2.068, 2.852, -12.998], [-7.646, 2.838, -12.998], [-7.361, 0.041, -13.012], [-2.353, 0.054, -13.012], [-1.623, 2.798, -10.733], [-8.093, 2.797, -10.734], [-3.204, -0.001, -10.756], [-6.512, -0.002, -10.757], [-4.858, 2.805, -10.696], [-4.858, -0.899, -10.173], [-1.591, 4.641, -10.1], [-0.028, 1.836, -10.1], [-3.224, 1.865, -10.119], [-6.492, 1.865, -10.12], [-4.858, -0.924, -8.171], [-1.617, 4.67, -8.119], [-0.002, 1.865, -8.119], [-3.238, 1.869, -8.13], [-6.478, 1.868, -8.13], [-4.858, 2.817, -7.54], [-6.472, -0.003, -7.524], [-3.244, -0.003, -7.524], [-8.094, 2.8, -7.507], [-1.622, 2.8, -7.507], [-6.475, -0.001, -5.535], [-3.241, -0.001, -5.535], [-4.858, 2.808, -5.545], [0.001, -0.0, -5.523], [-1.62, 2.804, -5.523], [0.002, 1.871, -4.914], [-4.858, -0.937, -4.914], [-6.472, 1.869, -4.917], [-1.621, 4.676, -4.914], [-3.244, 1.869, -4.917], [0.0, 1.87, -2.929], [-4.858, -0.935, -2.929], [-6.478, 1.87, -2.929], [-1.619, 4.675, -2.929], [-3.239, 1.87, -2.929], [-6.478, 0.0, -2.296], [-3.239, 0.0, -2.296], [-4.858, 2.805, -2.296], [0.0, 0.0, -2.296], [-1.619, 2.805, -2.296], [-6.478, 0.0, -0.316], [-3.239, 0.0, -0.316], [-4.858, 2.805, -0.316], [0.0, 0.0, -0.316], [-1.619, 2.805, -0.316], [0.0, 1.87, 0.316], [-4.858, -0.935, 0.316], [-6.478, 1.87, 0.316], [-1.619, 4.675, 0.316], [-3.239, 1.87, 0.316], [0.0, 1.87, 2.296], [-4.858, -0.935, 2.296], [-6.478, 1.87, 2.296], [-1.619, 4.675, 2.296], [-3.239, 1.87, 2.296], [-6.478, 0.0, 2.929], [-3.239, 0.0, 2.929], [-4.858, 2.805, 2.929], [0.0, 0.0, 2.929], [-1.619, 2.805, 2.929], [-6.48, 0.008, 4.894], [-3.244, 0.006, 4.909], [-4.867, 2.808, 4.902], [0.006, 0.005, 4.901], [-1.617, 2.81, 4.908], [0.01, 1.872, 5.527], [-4.872, -0.931, 5.522], [-6.48, 1.866, 5.542], [-1.614, 4.687, 5.519], [-3.246, 1.883, 5.52], [-8.075, -0.932, 7.499], [-4.887, -0.929, 7.494], [-6.484, 1.851, 7.514], [-1.61, 4.704, 7.499], [-3.251, 1.902, 7.502], [-3.265, 0.009, 8.054], [-1.595, 2.817, 8.062], [-4.892, 2.822, 8.14], [-8.073, -2.79, 8.153], [-6.481, 0.001, 8.218], [-3.268, 0.038, 10.039], [-1.598, 2.844, 10.05], [-3.22, 1.92, 10.563], [-1.658, 4.724, 10.599], [-4.888, 2.818, 10.116], [-8.084, 2.814, 10.128], [-6.48, -0.031, 10.188], [-4.804, -0.934, 10.867], [-0.056, 1.871, 10.878], [-6.482, 1.848, 10.908], [-3.755, 1.656, 13.337], [-1.024, 4.446, 13.34], [-6.441, -1.183, 13.323], [-3.754, -1.138, 13.361], [-1.026, 1.652, 13.386], [-6.44, 1.64, 13.498], [-2.395, 3.061, 15.474], [-2.391, 0.253, 15.482], [-5.083, 0.24, 15.519], [-7.795, 0.233, 15.529], [-5.085, 3.061, 15.526], [-7.797, -2.559, 15.53], [-1.051, 1.652, 17.699], [-1.044, 4.455, 17.628], [-6.442, 1.648, 17.706], [-6.441, -1.155, 17.633], [-3.733, -1.152, 17.696], [-3.741, 1.652, 17.618], [-2.392, 0.256, 19.809], [-7.795, -2.553, 19.808], [-7.794, 0.243, 19.81], [-5.091, 0.25, 19.799], [-5.092, 3.055, 19.797], [-2.393, 3.052, 19.81], [-1.044, 1.652, 22.022], [-1.045, 4.458, 21.89], [-6.449, 1.655, 21.96], [-6.438, -1.151, 21.901], [-3.737, -1.155, 21.964], [-3.747, 1.651, 21.901]]}}], "notes_on_the_results": {"notes": ["at electron barriers under 0.37 eV the Fermi level is inside r²SCAN's own conduction band, whose electrons may hold the barrier up", "the search could add or remove atoms at the chemical potentials given, as if from a reservoir, and the interface energy includes what that gained; had the two crystals been their only source, with pure elements left over, the same cells would give 1.26 J/m², or less if those elements reacted in turn"]}, "run_times": ["structure search with the learned potential PET-MAD, 2 runs (77 to 131 atoms): 231 to 417 s each on 16 vCPUs (AMD EPYC).", "r²SCAN relaxation in our DFT code, 2 runs (77 to 131 atoms): 125 to 138 s each on 16 vCPUs (AMD EPYC, Intel Xeon).", "r²SCAN single point in our DFT code (77 atoms): 189 s on 16 vCPUs (AMD EPYC).", "r²SCAN single point in our DFT code (131 atoms): 305 s on 16 vCPUs (Intel Xeon)."]}